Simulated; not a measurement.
{"formula": "AgGaSe2", "space_group": "P-4m2", "property": "relaxed structure and formation energy", "method": {"name": "r²SCAN+rVV10", "program": "dft", "known_error": "On compounds with a large volume per atom in our tests, it missed measured formation enthalpies by 0.06 eV per atom and volumes by 1.7% on average. Its competing phases and elements may have used any of our builds. Put on one zero, their energies agreed within 0.13 meV per atom in nine of ten, but about one magnetic run in fifty ended in another state."}, "notes": ["A learned potential took the relaxation's first steps, and DFT finished it. No distortion of lower symmetry was looked for, except any that an order of spins or orbitals brings, so the crystal may be unstable against one.", "The hull is built from a list of measured and predicted phases of these elements, in the same method. Most of those were relaxed by a learned potential and then loosely by DFT, which in a few left the potential's cell as it was.", "In our tests the cohesive energies of 22 transition metals missed by 0.4 eV per atom on average, and a compound carries its elements' errors in proportion.", "The formation energy is relative to fcc Ag, α-Ga and trigonal Se.", "The relaxed crystal is itself among the listed phases, one from the Materials Project.", "r²SCAN+rVV10 puts Cu's and Ag's filled d levels too high, so such a compound's gap is typically 0.6 to 1.1 eV too narrow, and can close."], "caution": "Some of these results are doubtful; see the notes after them.", "structure": {"cell": {"a": 3.929, "c": 6.329}, "sites": [["Ag", "1a", 0, 0, 0], ["Ga", "1c", 0.5, 0.5, 0.5], ["Se", "2g", 0, 0.5, 0.2747]], "relaxed_in": "r²SCAN+rVV10", "before_relaxation": {"source": "a calculated one from the Materials Project", "space_group": "P-4m2", "cell": {"a": 4.038, "c": 6.337}, "sites": [["Ag", "1a", 0, 0, 0], ["Ga", "1c", 0.5, 0.5, 0.5], ["Se", "2g", 0, 0.5, 0.272]]}}, "values": {"formation_energy_eV_per_atom": -0.48, "energy_above_hull_meV_per_atom": 35, "cohesive_energy_eV_per_atom": 3.38, "band_gap_eV": 0.36, "gap_is_direct": true, "least_direct_gap_eV": 0.36, "density_g_per_cm3": 5.7, "volume_Å3_per_atom": 24.43, "magnetic_order": "none", "dimensions_of_bonding": 3, "is_polar": false, "nearest_neighbours_Å": {"Ga–Se": 2.43, "Ag–Se": 2.62}, "neighbours": {"Ag": "4 Se at 2.62 Å [AgSe₄ tetrahedron, angles 97 to 116°]", "Ga": "4 Se at 2.43 Å [GaSe₄ tetrahedron]", "Se": "2 Ga at 2.43 Å and 2 Ag at 2.62 Å"}, "shortest_distances_of_other_pairs_Å": {"Ag–Ag": 3.93, "Ga–Ga": 3.93}, "lowest_mixture_of_other_formulas": [{"formula": "AgGa5Se8", "space_group": "C2", "share_of_atoms": 0.636, "formation_energy_eV_per_atom": -0.638, "structure_is_by_analogy": true}, {"formula": "Ag9GaSe6", "space_group": "P2_13", "share_of_atoms": 0.364, "formation_energy_eV_per_atom": -0.222, "structure_is_from": "the Materials Project"}], "energy_above_that_mixture_meV_per_atom": 7}, "measured": ["Measured on AgGaSe2 (I-42d): band gap 1.8 eV.", "Measured on AgGaSe2 (I-42d): band gap 1.83 eV.", "Measured on AgGaSe2 (I-42d): band gap 1.8 eV (powder, optical band gap).", "Measured on AgGaSe2 (I-42d): band gap 1.83 eV (direct).", "Measured on AgGaSe2 (chalcopyrite, I-42d): band gap 1.8 eV (298 K, direct).", "Measured on AgGaSe2 (I-42d): cohesive energy 3.651 eV per atom (mass spectrometry).", "Measured on AgGaSe2 (I-42d): density 5.71 g/cm³ (single crystal).", "Measured on AgGaSe2 (chalcopyrite, I-42d): density 5.84 g/cm³ (X-ray).", "Measured on AgGaSe2 (I-42d): formation enthalpy -239.4 kJ/mol, or -0.6203 eV/atom (298 K, EMF).", "Measured on AgGaSe2 (I-42d): formation enthalpy -239.4 kJ/mol (298 K, EMF).", "Measured on GaAgSe2 (I-42d): volume 24.26 Å³/atom (diffraction).", "Measured on GaAgSe2 (I-42d): volume 24.42 Å³/atom (diffraction)."], "notes_on_the_results": {"notes": ["With a gap as narrow as this crystal's, r²SCAN+rVV10 can put the wrong valley lowest, as it does in Ge.", "Through its 4 Se, Ag shares corners with 4 Ag (Ag–Se–Ag 97°) and 8 Ga. Through its 4 Se, Ga shares corners with 8 Ag and 4 Ga (Ga–Se–Ga 108°).", "The crystal lies 35 meV per atom above another structure of this formula, a measured one (COD 1509351) in space group I-42d. That structure has a formation energy of −0.515 eV per atom and 24.5 Å³ per atom, and is listed with 8 atoms in its primitive cell. On its own mesh of k-points, that structure's gap is 0.8 eV in r²SCAN+rVV10 (a full calculation, which looks between those k-points, may find it up to 1 eV narrower, or closed).", "No moments survive from a start with parallel spins.", "The band gap is direct, at Γ."]}, "run_times": {"relaxation_and_ground_state": ["The learned potential PET-MAD, first guess at the structure, which DFT may not use (4 atoms): 14 s on 4 vCPUs (AMD EPYC).", "r²SCAN+rVV10 single point, 5 runs (4 atoms): from 6 s (128 k-points, light settings) to 8 s (128 k-points, spin-polarised, light settings) on 4 vCPUs (AMD EPYC), summing to 36 s.", "r²SCAN+rVV10 relaxation (4 atoms, 192 k-points, 5 steps): 11 s on 4 vCPUs (AMD EPYC).", "r²SCAN+rVV10 single point with band energies, 2 runs (4 atoms, 216 k-points): 6 s (bands at 3 k-points) and 13 s (bands at 144 k-points) on 4 vCPUs (AMD EPYC).", "Together these used 5.3 vCPU-minutes."]}}